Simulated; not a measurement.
{"property": "adsorption energy", "adsorbate": "TaCl5", "adsorbate_name": "tantalum pentachloride", "adsorbate_formula": "Cl5Ta", "surface": "bare CoSi₂(111), ending in a Si–Co–Si trilayer", "series": ["Adsorption of compounds of Ta on bare CoSi₂(111), ending in a Si–Co–Si trilayer, changing the ligands", "Adsorption of the compounds MCl5 on bare CoSi₂(111), ending in a Si–Co–Si trilayer, changing the central atom M", "Adsorption of TaCl5 on bare silicides and aluminides, changing the compound"], "definition": "The energy of the slab with one adsorbate, less those of the relaxed clean slab and the free adsorbate, so that a negative one means binding. It has no zero-point, thermal or spin–orbit term.", "method": "Plane-wave PAW DFT, with a dipole correction and Gaussian smearing of 0.2 eV, extrapolated to none. r²SCAN+rVV10 relaxed the slabs at a cutoff of 570 eV with a shifted 3×3 mesh. rev-vdW-DF2 and vdW-DF2 each relaxed the lowest structure and its references again, with no search of its own (so a looser form may be lower in it) and with the slab scaled to its own lattice, at 510 eV (570 for vdW-DF2). The free adsorbate is in a box, at Γ with 0.01 eV of smearing. The DFT code's cutoffs are the middle of a smooth edge, and its single points have its search for lower electronic states. The slab's runs have no spin.", "slab": "The slab was cut from the bulk crystal, with 3 Si–Co–Si trilayers. The lowest is held at the bulk's places. Its cell has 54 Si and 27 Co, and one adsorbate on one side, which is 0.91 per nm².", "search": "The learned potential PET-MAD with D3 and another learned potential proposed poses from 208 starts and 48 further moves. DFT took a few steps in 12 trials, and went on to relax 5. The search was for the whole molecule, and didn't look for its reactions, whose products may lie much lower. Starts were put in contact, so a barrier may lie between the gas and a structure here.", "known_errors": "This sort of face wasn't checked against measurements. On others r²SCAN+rVV10 mostly bound small adsorbates too strongly, with mean errors of 23% for atoms, radicals and CO on bare metals, 31% for other molecules there and 41% on bare conducting compounds. Against the RPA on its own structures, on Cu, Ru, Mo and TiN, r²SCAN+rVV10 bound molecules more strongly by 0.42 eV on average (44%, in 38 cases), and atoms and radicals by 0.45 eV (12%, in 17). rev-vdW-DF2 did so by 21% and 13%. In 70 random cases, two searches that were at least as thorough as this one differed by over 0.05 eV in five (by up to 1.2 eV, or about 50%), and in a sixth only one of them found a minimum with the molecule whole. So a lower structure is missed in a few per cent or more. In 25 cases, 1.3 to 2 times the area moved the energy by 0.02 eV on average (1%), and 0.19 at most. On ten metallic faces two more held layers moved CO's and O's energies by 0.06 eV on average (2%), and by 0.13 at most.", "adsorption_energy_eV": {"r²SCAN+rVV10": -1.51, "rev-vdW-DF2": -1.25, "vdW-DF2": -0.28}, "agreement": "The 3 functionals agree on the sign. They span 1.23 eV, or 81% of r²SCAN+rVV10's value.", "lower_product_from_another_start": {"about": "So in r²SCAN+rVV10 the whole adsorbate is at best metastable. The barrier to this wasn't calculated and may be high, and other products may lie lower.", "binding": "It is split into Cl3Ta (bonded to the surface's Co and Si), Cl (bonded to the surface's Si) and Cl (bonded to the surface's Co and Si). Within the adsorbate 2 Ta–Cl bonds opened. Within the slab 2 Si–Si and 1 Co–Si bonds opened.", "energy_from_the_same_zero_eV": {"r²SCAN+rVV10": -1.91, "rev-vdW-DF2": -1.49, "vdW-DF2": null}, "why_null": {"vdW-DF2": "It didn't keep this form in that functional. It is split into Cl2Ta (bonded to the surface's Co and Si) and 3 × Cl (bonded to the surface's Si). Within the adsorbate 3 Ta–Cl bonds opened. Within the slab 2 Si–Si and 1 Co–Si bonds opened."}}, "log10_of_the_desorption_rate_per_s": {"about": "Only an estimate, which takes the binding energy for the barrier. Its prefactor of 1e16 per second is assumed, and could be off by two or three powers of ten. Each 0.1 eV of error in the energy is about another, and r²SCAN+rVV10 mostly binds too strongly, so the true rate is probably higher, and may lie outside the range. A reaction may come first.", "150 °C": {"r²SCAN+rVV10": -2, "range_over_the_functionals": [-2, 13]}, "300 °C": {"r²SCAN+rVV10": 3, "range_over_the_functionals": [3, 14]}}, "in_r²SCAN+rVV10": {"geometry": {"about": "A bond here is a distance within 0.4 Å of the sum of two covalent radii, or 0.3 Å with H.", "binding": "Its Ta is bonded to 1 Co and 3 Si of the surface; 2 of its Cl are each bonded to 1 Si of the surface.", "bonds_to_the_surface": {"adsorbate Ta (which had bonds to 5 Cl) to surface Co": {"ang": [2.58], "bond_index_ICOBI": [0.59]}, "adsorbate Cl (which had bonds to 1 Ta) to surface Si": {"ang": [2.21, 2.21], "bond_index_ICOBI": [0.59, 0.59]}, "adsorbate Ta (which had bonds to 5 Cl) to surface Si": {"ang": [3.13, 3.13, 3.17], "bond_index_ICOBI": [0.2, 0.2, 0.18]}}, "height_of_its_lowest_Cl_over_the_outermost_Si_ang": 2.13, "its_most_changed_bonds_free_and_adsorbed_ang": {"Ta–Cl": [[2.267, 2.613], [2.319, 2.612], [2.267, 2.359], [2.319, 2.281]]}, "largest_move_in_the_slab_but_for_H_ang": {"Co": 0.32}, "shortest_distance_to_its_periodic_images_ang": 6.82}, "parts_of_the_energy_eV": {"straining_the_slab": 0.33, "straining_the_adsorbate": 2.84, "joining_the_two_in_those_shapes": -4.68}, "rVV10's_term_within_the_whole_eV": -0.68, "bader_charges_e": {"net_on_the_adsorbate's_atoms": -0.77, "at_its_closest_bonds_before_and_after": {"surface Co": [-1.02, -1.12], "adsorbate Cl (which had bonds to 1 Ta)": [-0.5, -0.71], "adsorbate Ta (which had bonds to 5 Cl)": [2.56, 2.23], "surface Si": [0.41, 0.86]}}, "dipole_of_the_free_adsorbate_debye": 0.01, "work_function_clean_and_covered_eV": [5.33, 5.58], "d_band_centre_of_the_clean_site_from_the_fermi_level_eV": {"Co": -1.28}, "vibrations": {"about": "Harmonic and unscaled. The slab is fixed but for atoms bonded to the adsorbate (unless 6.5 or more times as heavy as their partner), so some modes are partly the slab's. The zero-point change is with all of it fixed. The adsorbed list has only modes with over 12% of their kinetic energy on the adsorbate, so it may lack the Co–Ta, Si–Cl and Si–Ta stretching against the surface, in which mostly the slab's lighter atom moves. Modes against the surface are rough, and those under 100 cm⁻¹ aren't listed.", "free_per_cm": [406, 405, 405, 365, 332, 188, 187, 167, 141, 141], "adsorbed_per_cm": [411, 401, 383, 376, 358, 328, 240, 232, 205, 197, 194, 174, 171, 157, 146, 128, 114, 105], "change_of_zero_point_energy_on_adsorption_eV": 0.01}, "other_relaxed_structures": [{"binding": "Its Ta is bonded to 1 Co and 2 Si of the surface; 3 of its Cl are each bonded to 1 Si of the surface.", "closest_bonds": ["adsorbate Ta (which had bonds to 5 Cl) to surface Co, 2.54 Å", "adsorbate Cl (which had bonds to 1 Ta) to surface Si, 2.19 Å"], "energy_from_the_same_zero_eV": -1.36}, {"binding": "Its Ta is bonded to 3 Co and 4 Si of the surface; 1 of its Cl is bonded to 1 Co and 1 Si of the surface; 3 of its Cl are each bonded to 1 Si of the surface.", "closest_bonds": ["adsorbate Ta (which had bonds to 5 Cl) to surface Co, 2.67 Å", "adsorbate Ta (which had bonds to 5 Cl) to surface Si, 2.75 Å"], "energy_from_the_same_zero_eV": -1.29}], "structure": {"about": "In Å, from the slab's nearest atom, with z along the outward normal.", "cell_ang": [[11.259, 0.0, 0.0], [-5.629, 9.75, 0.0], [0.0, 0.0, 29.0]], "adsorbate": ["Ta -0.02 -2.21 2.23", "Cl 0.38 -4.40 2.71", "Cl -0.69 0.31 2.07", "Cl -0.82 -1.75 4.40", "Cl 2.08 -1.46 2.71", "Cl -2.54 -2.89 2.07"], "nearest_atoms_of_the_slab": ["Si 0.00 0.00 0.00", "Si -1.92 -3.33 0.00", "Co 0.00 -2.22 -0.36", "Si 1.91 -3.32 -0.03", "Co -1.90 1.05 -0.82", "Co -3.78 -2.20 -0.82", "Si -0.03 -6.53 -0.05", "Si 3.71 -0.03 -0.05", "Co -1.89 -5.44 -0.72", "Si -1.92 3.24 -0.10", "Si -5.68 -3.28 -0.10", "Co 1.85 1.03 -0.72", "Si -3.81 -0.02 -0.19", "Co 1.85 -5.45 -0.72", "Co 3.73 -2.21 -0.72"]}}, "as_the_other_functionals_relaxed_it": {"rev-vdW-DF2": {"lattice_longer_by_percent": 0.8, "bond_from_its_Ta_to_Co_ang": 2.59}, "vdW-DF2": {"lattice_longer_by_percent": 3.1, "binding": "Its Ta is bonded to 1 Co of the surface; 2 of its Cl are each bonded to 1 Si of the surface.", "bond_from_its_Ta_to_Co_ang": 2.65}}, "orbital_levels_from_the_vacuum_eV": {"about": "An empty level within 1.2 eV of the vacuum is left out.", "r²SCAN+rVV10": {"free_adsorbate": {"highest_filled": -8.12, "lowest_empty": -4.33}}}, "runs_below": "They are those on the slab with its adsorbate, and any that ran out of memory. The references' had like inputs, and are left out with their warnings. The first steps were stopped after six on purpose, which the DFT code can call a failure.", "run_times": ["relaxations with a learned potential, and not DFT (87 atoms): 25 s on one shared H100.", "search for poses with the learned potential PET-MAD-S 1.6.0 and D3 (87 atoms): 1,124 s on 16 vCPUs (Intel Xeon).", "r²SCAN+rVV10 first steps from several poses in the DFT code, 4 runs (87 atoms): 530 to 2,564 s each on 8 vCPUs (AMD EPYC, Intel Xeon).", "r²SCAN+rVV10 relaxation, 3 runs (87 atoms): 171 to 645 s each on 8 vCPUs (AMD EPYC, Intel Xeon).", "r²SCAN+rVV10 forces at displaced structures, for vibrations, in the DFT code (87 atoms): 16,314 s on 8 vCPUs (Intel Xeon).", "r²SCAN+rVV10 single point, 4 runs (87 atoms): 288 to 1,123 s each on 8 vCPUs (AMD EPYC, Intel Xeon).", "rev-vdW-DF2 relaxation, 2 runs (87 atoms): 242 to 732 s each on 8 vCPUs (AMD EPYC, Intel Xeon).", "rev-vdW-DF2 single point, 2 runs (87 atoms): 115 to 201 s each on 8 vCPUs (AMD EPYC, Intel Xeon).", "vdW-DF2 relaxation, 2 runs (87 atoms): 318 to 898 s each on 8 vCPUs (AMD EPYC, Intel Xeon).", "vdW-DF2 single point, 2 runs (87 atoms): 77 to 175 s each on 8 vCPUs (AMD EPYC, Intel Xeon)."]}